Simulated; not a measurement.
{"property": "core-level binding energies and their shifts (XPS)", "surface": "bare monoclinic ZrO₂(-111)", "species": "Cl2 (chlorine), after a reaction on the surface. It is split into Cl (bonded to the surface's O) and Cl (bonded to the surface's Zr). Within the adsorbate 1 Cl–Cl bond opened.", "structure_from": "r²SCAN+rVV10 in our DFT code relaxed it, after a search with a learned potential. That search was for the whole adsorbate and met this product on the way, so other products may lie lower, and the barrier to it wasn't calculated. In that functional it lies at -1.52 eV from the clean slab and the free adsorbate.", "series": ["Core levels of the products of the adsorption of the halogens on bare monoclinic ZrO₂(-111), changing the halogen", "Core levels of the products of the adsorption of chlorinating gases on bare monoclinic ZrO₂(-111), changing the gas", "Core levels of the products of the adsorption of Cl2 on bare oxides, changing the oxide", "Core levels of the products of the adsorption of Cl2 on monoclinic ZrO₂(-111), changing how the surface is ended"], "slab": "The slab was cut from the bulk crystal, with 3 trilayers, of which the lowest is held. Its back is bare and relaxed. Here its cell has 72 O, 36 Zr and 2 Cl in all, on 1.33 nm², which makes 0.75 of the added species per nm².", "definition": "A binding energy is the energy that takes one electron out of that atom's core shell, with the other electrons relaxed and the nuclei held, as in the main line of an X-ray photoelectron spectrum (XPS). It counts from the clean face's vacuum level, with the substrate's own lines held where they are on the clean face, as spectra are aligned in practice. A measured spectrum counts from the sample's Fermi level, and so lies several eV lower, so it's the distances between the lines here, the substrate's included, that compare with one. A shift is this line less the other, so that a positive one is a higher binding energy. Its initial-state part is the change in the depth of the shell's Kohn–Sham level without a hole, and its final-state part is the rest, which is negative where the hole is better screened. Satellites, multiplets and vibrations are left out.", "method": "Plane-wave PAW DFT in VASP 6.6.1, in r²SCAN, HSE06 and PBEsol, all on that one structure, with a cutoff of 450 eV, real-space projectors, Gaussian smearing of 0.05 eV, the Γ point, and the Coulomb kernel cut off across the vacuum. The PAW files are O, Zr_sv and Cl_GW. Each energy is the difference of two self-consistent total energies, with and without the hole (ΔSCF). The hole is spherical and has no spin, and the rest of the core is frozen. The runs have no spin. The electron leaves the slab. Our own classical correction turns the thin slab, with a hole in every cell, into a thick solid with one hole. It treats the hole as a charge in a layered dielectric (after Komsa and Pasquarello, Phys. Rev. Lett. 110, 095505, 2013), whose permittivity is the slab's own answer to a field in r²SCAN. With a hole the bands' fillings are held, with few or no empty bands, so VASP's warnings of too few bands and of their order are expected. The energy is minimised until a step gains under 3 meV, or for at most 16 steps (twice, if those still gain over 30), in PBEsol from the ground state's orbitals, and then in each other functional from the last one's. That aims at the state which grows out of the ground state, though where the hole pulls an empty level down, electrons can drift into it. Charges are Bader's, from critic2, and count the hole's own. They're only a rough guide to a shift, since a hole makes its atom's basin swell, and the border between two atoms of one element moves easily. So a species' gain of Bader electrons overstates what the hole draws from the slab, most of all where its atom is bonded to the surface. A bond here is a distance within about 0.4 Å of the sum of two covalent radii.", "scale": "The calculation gives only differences, so each functional is made to match one measured line of each element, which no shift depends on: Cl 2p3/2 at 207.39 eV in HCl gas (as given by Beach, 1985); Zr 3d5/2 at 178.8 eV from the Fermi level in zirconium (as given by the X-Ray Data Booklet), with HSE06 made to match r²SCAN on ZrCl4 gas instead; O 1s at 539.9 eV in H2O gas (as given by Ozaki et al., 2016). ", "known_errors": "Our lab check was on OH, water and small molecules on oxides, half of them on TiO₂. r²SCAN missed 14 measured shifts between two lines of one element in one sample by 0.30 eV on average, or 11% of their mean size (HSE06 by 0.31 eV and PBEsol by 0.29 eV), and by 1.1 at most, and had the right sign in 14 of the 14 of 0.2 eV or more. It missed 4 distances between lines of unlike elements by 0.34 eV on average, or 0.16% (HSE06 by 0.26 eV and PBEsol by 0.53 eV), and by 0.5 at most. That met our own marks. It had no case like this one, with such a species on this sort of substrate, so these values' errors may be larger. A transition metal's own line in a compound is less sure: r²SCAN missed 6 measured shifts of Ti, Cr, Fe and Co between gases by 0.45 eV on average, or 18% (HSE06 by 0.30 eV). The scale of Zr is set in a metallic crystal, and carries over to other materials less well. On such scales r²SCAN's binding energies of gases were off from measurements by -0.1 to +0.1 eV for Sn, -1.2 to -0.3 eV for Ti, -1.1 to -0.3 eV for Cr, +0.3 to +0.4 eV for Fe and +0.2 to +0.9 eV for Co (at most 0.3%), and no other element was tested. A distance between such a line and another element's has that error too, and shifts between like compounds should be surer. On the molecules by which we chose the PAW files, r²SCAN's shifts differed on average from those of all-electron PySCF, whose whole core relaxes, by 0.09 eV for Cl (3%; 7 molecules; 0.03 eV in the final-state part alone), 0.05 eV for Zr (2%; 4 molecules; 0.05 eV in the final-state part alone) and 0.03 eV for O (2%; 8 molecules; 0.05 eV in the final-state part alone). In tests on a few insulators and semiconductors, a line moved by 0.03 eV on average and 0.16 at most with the holes twice as far apart, at the same coverage (21 holes, in PBEsol); by 0.03 eV on average and 0.10 at most with a thicker slab (9 holes, in PBEsol); by 0.01 eV on average and 0.08 at most with a finer k-mesh (15 holes, in PBEsol); by 0.03 eV on average and 0.13 at most with a cutoff of 600 eV and exact projectors (9 holes, in r²SCAN). Between our thin slabs of one compound, the distance of the substrate's own lines from each other varies by up to about 0.4 eV (0.7 in SrTiO₃). No shift of a surface species from a free molecule was checked against measurements, and such a one also has the error of the face's vacuum level. The lines are for this coverage, and include the field of the species in the other cells. In three PBEsol tests outside metals, a quarter of the coverage moved a line by 0.14 to 0.37 eV, or 14 to 27% of the species' change to the vacuum level. A line also depends on its structure: bonds 0.02 Å shorter moved one molecule's Hf 4f by 0.22 eV.", "substrate": {"about": "Its own lines are of a hole on one atom near the clean slab's middle, which is only 4 Å under its outermost atoms, moved by their initial-state shifts to the mean of that element's atoms there.", "binding_energy_eV": {"Zr 3d5/2": {"r²SCAN": 186.73, "HSE06": 186.76, "PBEsol": 186.43}, "O 1s": {"r²SCAN": 535.15, "HSE06": 535.18, "PBEsol": 535.34}}, "standard_deviation_of_those_atoms'_levels_in_r²SCAN_eV": {"Zr": 0.09, "O": 0.29}, "electronic_permittivity_in_the_slab's_middle_in_r²SCAN": 4.9, "change_of_the_vacuum_level_from_the_clean_face's_in_r²SCAN_eV": 0.26}, "lines": [{"line": "Cl 2p3/2", "atom": "Cl1", "which_is": "Cl, bonded to 2 Zr of the surface", "atoms_like_it_with_itself": 1, "bond_lengths_ang": {"surface Zr": [2.58, 3.01]}, "height_over_the_clean_face's_outermost_heavy_atom_ang": 0.9, "binding_energy_eV": {"r²SCAN": 203.23, "HSE06": 203.25, "PBEsol": 203.31}, "shifts": [{"from": "free Cl2's Cl bonded to Cl", "eV": {"r²SCAN": -4.69, "HSE06": -4.64, "PBEsol": -4.6}, "initial-state_part_in_r²SCAN_eV": -2.5, "final-state_part_in_r²SCAN_eV": -2.19}], "in_r²SCAN": {"bader_charge_without_and_with_the_hole_e": [-0.71, 0.02], "species'_gain_of_bader_electrons_with_the_hole": 0.24, "correction_for_the_hole's_images_already_included_eV": 2.35}}, {"line": "Cl 2p3/2", "atom": "Cl2", "which_is": "Cl, bonded to O of the surface", "atoms_like_it_with_itself": 1, "bond_lengths_ang": {"surface O": [1.68]}, "height_over_the_clean_face's_outermost_heavy_atom_ang": 1.5, "doubt": "Its energy was slow to settle, probably as electrons drifted into a level that the hole pulls down. So every functional's value may include some or all of that transfer, and a measured line may be split, or lie higher. ", "binding_energy_eV": {"r²SCAN": 205.66, "HSE06": 205.88, "PBEsol": 205.62}, "shifts": [{"from": "free Cl2's Cl bonded to Cl", "eV": {"r²SCAN": -2.26, "HSE06": -2.01, "PBEsol": -2.29}, "initial-state_part_in_r²SCAN_eV": -0.28, "final-state_part_in_r²SCAN_eV": -1.98}], "in_r²SCAN": {"bader_charge_without_and_with_the_hole_e": [0.18, 0.56], "species'_gain_of_bader_electrons_with_the_hole": 0.6, "correction_for_the_hole's_images_already_included_eV": 2.38}}, {"line": "Zr 3d5/2", "atom": "Zr3", "which_is": "surface Zr bonded to 6 O, and to Cl of the species", "atoms_like_it_with_itself": 2, "bond_lengths_ang": {"O": [2.04, 2.14, 2.15, 2.22, 2.22, 2.23], "species Cl": [2.58]}, "height_over_the_clean_face's_outermost_heavy_atom_ang": -1.3, "binding_energy_eV": {"r²SCAN": 186.81, "HSE06": 186.84, "PBEsol": 186.5}, "shifts": [{"from": "the substrate's own line", "eV": {"r²SCAN": 0.08, "HSE06": 0.08, "PBEsol": 0.07}, "initial-state_part_in_r²SCAN_eV": 0.07, "final-state_part_in_r²SCAN_eV": 0.01}], "in_r²SCAN": {"bader_charge_without_and_with_the_hole_e": [2.62, 2.65], "range_of_the_like_atoms'_initial-state_shifts_from_this_one_eV": [0.0, 0.21], "correction_for_the_hole's_images_already_included_eV": 2.14}}, {"line": "O 1s", "atom": "O4", "which_is": "surface O bonded to 2 Zr, and to Cl of the species", "atoms_like_it_with_itself": 1, "bond_lengths_ang": {"Zr": [2.24, 2.24], "species Cl": [1.68]}, "height_over_the_clean_face's_outermost_heavy_atom_ang": 0.1, "doubt": "Its energy was slow to settle, probably as electrons drifted into a level that the hole pulls down. So every functional's value may include some or all of that transfer, and a measured line may be split, or lie higher. ", "binding_energy_eV": {"r²SCAN": 537.34, "HSE06": 537.41, "PBEsol": 537.38}, "shifts": [{"from": "the substrate's own line", "eV": {"r²SCAN": 2.19, "HSE06": 2.23, "PBEsol": 2.04}, "initial-state_part_in_r²SCAN_eV": 1.53, "final-state_part_in_r²SCAN_eV": 0.66}], "in_r²SCAN": {"bader_charge_without_and_with_the_hole_e": [-0.93, -0.58], "correction_for_the_hole's_images_already_included_eV": 2.32}}], "agreement_of_the_functionals": {"shifts_whose_sign_they_agree_on": 3, "shifts_whose_sign_they_disagree_on": 0, "other_shifts_within_0.1_eV_of_zero_in_one_or_more": 1, "their_mean_span": "0.14 eV, or 6% of the shifts' mean size"}, "clean_face's_top_atoms'_binding_energies_in_r²SCAN_eV": ["O bonded to 2 Zr, 0.0 Å deep: 534.21", "Zr bonded to 6 O, 1.4 Å deep: 186.75", "O bonded to 3 Zr, 0.4 Å deep: 534.88", "Zr bonded to 7 O, 1.4 Å deep: 186.50", "O bonded to 4 Zr, 2.1 Å deep: 535.05", "O bonded to 3 Zr, 0.9 Å deep: 534.73", "O bonded to 3 Zr, 2.5 Å deep: 534.99"], "structure": {"about": "In Å, with z along the outward normal. The atoms with lines are numbered, and the rest of the species and the slab's nearest atoms follow.", "cell_ang": [[11.97, 0.0, 0.0], [-4.981, 11.115, 0.0], [0.0, 0.0, 21.0]], "atoms": ["Cl1 0.00 0.00 0.00", "Cl2 4.06 -1.62 0.66", "Zr3 -0.51 -1.27 -2.18", "O4 4.18 -0.69 -0.73", "O -2.44 -1.77 -1.73", "O -0.11 -3.29 -2.77", "O 0.74 0.27 -3.01", "O -0.91 -1.39 -4.37", "O 1.57 -1.78 -1.59", "O -1.76 0.56 -2.43", "Zr 5.30 -1.60 -2.44", "Zr 2.42 0.23 -1.77", "O 3.54 -0.55 -3.28", "O 3.88 1.82 -1.75", "O 4.04 -3.17 -2.04", "O 1.46 2.15 -1.40", "O 7.06 -1.63 -1.33", "O 6.22 0.38 -2.82", "Zr -0.48 2.18 -2.27", "Zr 0.22 -3.23 -4.88", "Zr -3.69 -0.03 -2.06", "Zr 0.37 0.23 -5.15", "O -1.60 2.96 -0.86", "Zr 1.99 -3.77 -2.03", "O 1.53 -1.64 -5.06"]}, "run_times": ["the ground state of a slab in VASP, in PBEsol and then r²SCAN and then HSE06, with its answer to a field (110 atoms): 2,707 s on 16 vCPUs (Intel Xeon).", "a core hole of a slab in VASP, in PBEsol and then r²SCAN and then HSE06, 4 runs (110 atoms): 1,455 to 2,484 s each on 16 vCPUs (AMD EPYC)."]}